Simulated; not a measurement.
{"formula": "C10H4O2S2", "space_group": "P2_1/c", "property": "orbital make-up of the electronic states", "method": {"name": "r²SCAN+rVV10, with Löwdin's projections of the states", "program": "our DFT code", "known_error": "In our tests on 61 crystals, our DFT code and VASP agreed within 0.05 eV on a centre and 1 point on a share nine times in ten, but another choice of orbitals often changes a share by 10 to 60% of itself, and typically moves a centre by 0.1 eV, or by 0.3 for an early metal's d and 0.7 for a metal's p."}, "notes": ["Our DFT code projects the states on free atoms' orbitals, made orthogonal by Löwdin's method, and our own script averages over energy, so counts and shares are approximate.", "A shell's centre is the mean energy of the middle 80% of its filled states, over all its element's atoms, and its marks are the means around their 10% and 90% points. Its count includes its share of the bonds, so a formally empty shell has one too.", "What a shell has below the lowest energy that is counted, as in the 2s bands of N, O and F, is left out, so its count can be short.", "Energies are from the valence-band top, and states are counted down to −12 eV. A shell may have gaps between its marks, so its centre is a mean and needn't be a level. Weight in a distant band can pull a mark far out, and the centre too.", "The shares of the highest filled and the lowest empty state are means over any states that are degenerate with them. Those within 0.3 eV can differ, since a flatter band nearby can outweigh that state.", "The rest of the states lies in shells that aren't named, such as most elements' outer s, or in no orbital, as between the atoms."], "caution": "The crystal's structure or ground state is in some doubt; see the notes after the results.", "structure": {"cell": {"a": 5.466, "b": 5.779, "c": 13.376, "beta": 103.33}, "sites": [["C", "4e", 0.0745, 0.2013, 0.4518], ["C", "4e", 0.0945, 0.5593, 0.6844], ["C", "4e", 0.1112, 0.1015, 0.8945], ["C", "4e", 0.1596, 0.6, 0.0845], ["C", "4e", 0.2532, 0.1045, 0.5414], ["H", "4e", 0.1207, 0.0789, 0.2402], ["H", "4e", 0.2785, -0.0055, 0.9112], ["O", "4e", 0.4618, 0.1878, 0.5771], ["S", "4e", 0.3309, 0.745, 0.1884]], "relaxed_in": "r²SCAN+rVV10", "starting_structure": "a measured one from the Crystallography Open Database"}, "values": {"filled_shells": {"C 2p": {"electrons_per_atom": 2.7, "centre_eV": -4.7, "lower_mark_eV": -9.2, "upper_mark_eV": -0.5}, "H 1s": {"electrons_per_atom": 0.7, "centre_eV": -6.05, "lower_mark_eV": -9.4, "upper_mark_eV": -3.5}, "O 2p": {"electrons_per_atom": 4.6, "centre_eV": -3.07, "lower_mark_eV": -6.4, "upper_mark_eV": -0.5}, "S 3p": {"electrons_per_atom": 3.7, "centre_eV": -3.25, "lower_mark_eV": -7.1, "upper_mark_eV": -0.7}}, "shares_within_0.3_eV_of_the_valence_band_top_percent": {"C 2p": 80, "O 2p": 13, "S 3p": 5, "the rest": 2}, "shares_within_0.3_eV_of_the_conduction_band_bottom_percent": {"C 2p": 53, "O 2p": 28, "S 3p": 17, "the rest": 2}, "shares_of_the_highest_filled_state_percent": {"C 2p": 94, "O 2p": 4, "the rest": 1}, "shares_of_the_lowest_empty_state_percent": {"C 2p": 51, "O 2p": 28, "S 3p": 19, "the rest": 2}}, "ground_state": {"method": "r²SCAN+rVV10", "program": "our DFT code", "energy_above_hull_meV_per_atom": 273, "magnetic_order": "none"}, "notes_on_the_results": {"notes": ["The remaining notes are on the crystal's structure and ground state.", "Its volume ends 7% smaller than in the measured structure from which it began. The calculation leaves out thermal and zero-point expansion.", "In our tests on crystals of molecules, so narrow a gap in r²SCAN+rVV10 was typically 25 to 40% narrower than HSE06's, which may itself be too narrow."]}, "run_times": {"this_property": ["Our DFT code, r²SCAN+rVV10 single point with density of states (36 atoms, 75 k-points, 550-point k-mesh for the density of states): 64 s on 16 vCPUs (AMD EPYC)."]}}